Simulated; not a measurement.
{"formula": "Na7Ba14CaN6", "space_group": "R-3c", "property": "Bader charges", "method": {"name": "r²SCAN+rVV10, with Bader's analysis of the density", "program": "our DFT code", "known_error": "In our tests on over 100 crystals, our DFT code's and VASP's mean charges of an element differed by 0.01 e in the median, and by about 0.3 e at most, in perchlorates, where our DFT code's match a calculation with all the electrons."}, "notes": ["Sites are numbered by element in the order of the structure's list, and are given only where an element's atoms differ by 0.05 e or more.", "A Bader charge is not an oxidation state: in a salt it's usually smaller, and in an alloy it also counts how the atoms share the space.", "Our own script averages the atoms' charges, and gives any maximum of the density on a bond between two like atoms of a non-metal or metalloid to those atoms."], "caution": "Some of these results are doubtful; see the notes after them.", "structure": {"cell": {"a": 11.316, "c": 62.973}, "sites": [["Na", "12c", 0, 0, 0.1658], ["Na", "12c", 0, 0, 0.2224], ["Na", "18e", 0.2908, 0, 0.25], ["Ba", "12c", 0, 0, 0.0524], ["Ba", "36f", 0.0119, 0.2782, 0.1205], ["Ba", "36f", 0.0409, 0.4218, 0.6494], ["Ca", "6b", 0, 0, 0], ["N", "36f", 0.0343, 0.1978, 0.0234]], "relaxed_in": "r²SCAN+rVV10", "starting_structure": "a calculated one from the Materials Project"}, "values": {"mean_charges_e": null}, "ground_state": {"method": "r²SCAN+rVV10", "program": "our DFT code", "energy_above_hull_meV_per_atom": 0, "magnetic_order": "ferromagnetic", "kind_of_order_is_decided_in_this_method": false}, "notes_on_the_results": {"notes": ["A run for this analysis departs from the ground state's: a moment differs by 0.40 μB. So one of the two isn't converged, or they are in different states. For that reason its figures, which follow, don't count as the crystal's values.", "Bader charges, in e, as each element's mean: Na −0.58, Ba +0.98, Ca +1.40 and N −1.84.", "Where an element's atoms differ, their charges by site are: Na1 −0.63, Na2 −0.35, Na3 −0.70, Ba1 +1.13, Ba2 +0.81 and Ba3 +1.10.", "The atoms' regions have mean volumes, in Å³, of: Na 59.2, Ba 44.0, Ca 11.4 and N 20.3.", "The remaining notes are on the crystal's structure and ground state.", "The magnetic order is undecided, since no order with opposed spins was tried. DFT often gives a metal weak moments that the real one lacks, so this one's may not be real."]}, "run_times": {"this_property": ["Our DFT code, r²SCAN+rVV10 single point with Bader charges (56 atoms, 49 k-points, spin-polarised): 11 min on 16 vCPUs (Intel Xeon)."]}}